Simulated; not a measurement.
{"formula": "Mg2Ir3PtGe4", "space_group": "P-4m2", "property": "Mössbauer parameters", "of": {"nucleus": "193Ir"}, "method": {"name": "r²SCAN", "program": "dft", "known_error": "These runs use's own PAW data, which differ from the ground state's."}, "notes": ["Spin–orbit coupling is left out, which can move the gradients at and beside Pt and Ir. In our tests it moved some heavy elements' by next to nothing, and Bi's in Bi₂Se₃ by over half."], "structure": {"cell": {"a": 3.977, "c": 10.776}, "sites": [["Mg", "2g", 0, 0.5, 0.2524], ["Pt", "1a", 0, 0, 0], ["Ir", "1b", 0.5, 0.5, 0], ["Ir", "2g", 0, 0.5, 0.6381], ["Ge", "1c", 0.5, 0.5, 0.5], ["Ge", "1d", 0, 0, 0.5], ["Ge", "2g", 0, 0.5, 0.8621]], "relaxed_in": "r²SCAN", "starting_structure": "a guess, made by putting other elements into a known structure and scaling its cell"}, "values": {"sites": {"Ir1": {"isomer_shift_mm_per_s": -0.59, "quadrupole_splitting_mm_per_s": 2.07, "Vzz_1e21_V_per_m2": 13.4, "asymmetry": 0, "Vzz_axis": "along c"}, "Ir2": {"isomer_shift_mm_per_s": 0.75, "quadrupole_splitting_mm_per_s": -2.97, "Vzz_1e21_V_per_m2": -19.2, "asymmetry": 0.12, "Vzz_axis": "along c (towards a neighbouring Ge)"}}, "mean_isomer_shift_mm_per_s": 0.3}, "ground_state": {"method": "r²SCAN", "program": "dft", "energy_above_hull_meV_per_atom": 121, "magnetic_order": "none"}, "notes_on_the_results": {"notes": ["The parameters are for atoms at rest. Velocities are for the γ ray of 73 keV. The splitting has the sign of eQVzz, for the ground level's tabulated quadrupole moment Q of +751 mb (Stone, IAEA, INDC(NDS)-0833, 2021). A site's number counts its element's sites in the structure's order.", "By Löwdin's projections in the DFT code, Ir1's d orbitals hold 8.18 electrons, and dxy + dx²−y² − (dxz + dyz)/2 − dz² is −0.15, with z along the axis of Vzz; Ir2's d orbitals hold 8.26 electrons, and dxy + dx²−y² − (dxz + dyz)/2 − dz² is +0.08, with z along the axis of Vzz. These counts move charge from anions to cations, so they compare only between sites with like neighbours, and to about 0.03 electron. A positive imbalance makes Vzz more positive, but uneven p orbitals, which aren't counted, often outweigh it.", "The isomer shift is against Ir metal, from the density at the nucleus by a straight line that is fitted to the measured shifts of 7 sites. So few sites make the known error itself unsure, and five of them are complex ions, which we calculated in salts of our own choice."]}, "run_times": {"this_property": ["r²SCAN single point with electric field gradients (10 atoms, 2,250 k-points): 74 s on 4 vCPUs (Intel Xeon).", "r²SCAN single point with electric field gradients on a coarser k-mesh as a check (10 atoms, 1,024 k-points): 51 s on 4 vCPUs (Intel Xeon).", "r²SCAN single point (10 atoms, 486 k-points): 40 s on 4 vCPUs (AMD EPYC).", "Together these used 11 vCPU-minutes."]}}